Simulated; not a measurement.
{"series": "Loss of NCO from MCp2(NCO) as a radical, in the gas", "what_changes": "the central atom, M", "about": "These values are gathered from the members' own records, and the series may have further members that aren't given here. A pair of members is compared in the methods that have both. The methods disagree on it if two put it in opposite orders, each by more than any stated margin, and it's otherwise too close to tell if one is within that margin. Signs are counted likewise. A percentage is null where the mean size is within the margin. Agreement between methods doesn't show that they're right.", "quantities": [{"quantity": "the reaction's enthalpy at 298 K, in kJ/mol", "methods_and_checks": ["Single points, in Gaussian bases, on PBE0-D3(BJ) structures, with shared vibrational and spin–orbit terms. CCSD(T) is in a triple-zeta basis, with MP2's correction to quadruple zeta. A member may never have been made. The check that follows covers only the members that are marked as within it. On 30 measured transition metals' bond enthalpies (nearly all to F, Cl or methyl, and none of them to Zr or Hf), ωB97M-V is off by a mean of 18 kJ/mol (4.8%), and passes the marks that were set beforehand."], "members": [{"member": "ScCp2(NCO)", "ωB97M-V": 481.6, "PBE0-D3(BJ)": 480.6, "r²SCAN-D4": 481.9, "ωB97M(2)": 502.3, "CCSD(T)": 503.4}, {"member": "YCp2(NCO)", "note": "The DFT code warned of YCp2 in CCSD(T) (large singles), so that method's value is less sure.", "ωB97M-V": 536.0, "PBE0-D3(BJ)": 523.4, "r²SCAN-D4": 518.5, "ωB97M(2)": 530.4, "CCSD(T)": 533.7}, {"member": "LaCp2(NCO)", "note": "CCSD(T) is unsure for LaCp2, whose T1 diagnostic is 0.070.", "ωB97M-V": 519.4, "PBE0-D3(BJ)": 501.3, "r²SCAN-D4": 493.9, "ωB97M(2)": 513.9, "CCSD(T)": 517.2}], "agreement": {"margin": 4.0, "all methods": {"on_each_member's_sign": {"agree": 3, "disagree": 0}, "on_each_pair's_order": {"agree": 3, "disagree": 0}}, "PBE0-D3(BJ) against ωB97M-V": {"on_each_member's_sign": {"agree": 3, "disagree": 0}, "on_each_pair's_order": {"agree": 3, "disagree": 0}, "mean_difference": -10.6, "mean_absolute_difference_as_percent_of_the_mean_size": 2.1, "mean_absolute_difference_in_changes_between_members_as_percent_of_their_mean_size": 31.4}, "r²SCAN-D4 against ωB97M-V": {"on_each_member's_sign": {"agree": 3, "disagree": 0}, "on_each_pair's_order": {"agree": 3, "disagree": 0}, "mean_difference": -14.2, "mean_absolute_difference_as_percent_of_the_mean_size": 2.8, "mean_absolute_difference_in_changes_between_members_as_percent_of_their_mean_size": 47.4}, "ωB97M(2) against ωB97M-V": {"on_each_member's_sign": {"agree": 3, "disagree": 0}, "on_each_pair's_order": {"agree": 3, "disagree": 0}, "mean_difference": 3.2, "mean_absolute_difference_as_percent_of_the_mean_size": 2.1, "mean_absolute_difference_in_changes_between_members_as_percent_of_their_mean_size": 48.3}, "CCSD(T) against ωB97M-V": {"on_each_member's_sign": {"agree": 3, "disagree": 0}, "on_each_pair's_order": {"agree": 3, "disagree": 0}, "mean_difference": 5.77, "mean_absolute_difference_as_percent_of_the_mean_size": 1.7, "mean_absolute_difference_in_changes_between_members_as_percent_of_their_mean_size": 44.3}}}, {"quantity": "the length of the bond that breaks, in Å", "methods_and_checks": ["Relaxed in PBE0-D3(BJ), in the DFT code. On 33 measured gas-phase bond lengths, PBE0-D3(BJ) is off by a mean of 0.009 Å (0.5%), and passes the marks that were set beforehand."], "members": [{"member": "ScCp2(NCO)", "PBE0-D3(BJ)": 2.039}, {"member": "YCp2(NCO)", "PBE0-D3(BJ)": 2.186}, {"member": "LaCp2(NCO)", "PBE0-D3(BJ)": 2.331}]}]}